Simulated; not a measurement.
{"formula": "CrSnF4", "space_group": "I4_1md", "property": "band gap and magnetic moments under pressure", "method": {"name": "r²SCAN+U (U = 1 eV on Cr), from cells of slightly less and more volume with the shape and atoms relaxed, at 0 K", "program": "dft", "known_error": "In our tests of r²SCAN on nine mostly stiff crystals without moments, the gap's dE/d ln V was on average 1.0 eV from the measured one and its dE/dP 7 meV per GPa, though a soft crystal's error per GPa can be many times that, and those tests say nothing of a magnet's slopes."}, "notes": ["The slopes leave out spin–orbit coupling, which can change them.", "The remaining notes are on the crystal's structure and ground state.", "In our tests on five chlorides and bromides, the gap in r²SCAN with a U was up to 1.5 eV too narrow. We have tested no fluoride, whose gap may be several eV too narrow.", "r²SCAN+U can choose the wrong magnetic order, or give one to a crystal that really has none."], "caution": "Some of these results are doubtful; see the notes after them.", "values": {"gap_slope_with_pressure_meV_per_GPa": -27.3, "gap_slope_with_log_volume_eV": 1.74, "least_direct_gap_slope_with_log_volume_eV": 1.71, "log_moment_slope_with_log_volume": 0.02, "hydrostatic_bulk_modulus_GPa": 63.6}, "structure": {"cell": {"a": 7.194, "c": 7.246}, "sites": [["Cr", "4a", 0, 0, 0], ["Sn", "4a", 0, 0, 0.4953], ["F", "8b", 0, 0.2758, 0.0296], ["F", "8b", 0, 0.3216, 0.4916]], "relaxed_in": "r²SCAN+U (U = 1 eV on Cr)", "starting_structure": "a calculated one from the Alexandria database"}, "ground_state": {"method": "r²SCAN+U", "program": "dft", "energy_above_hull_meV_per_atom": 211, "band_gap_eV": 1.58, "band_gap_with_spin_orbit_eV": 1.58, "magnetic_order": "ferromagnetic"}, "notes_on_the_results": {"notes": ["With 2% less and more volume (steps of 0.02 in ln V), and the shape and atoms relaxed, in the same magnetic order, the pressure changes by +1.34 and −1.20 GPa, which is a bulk modulus of 63.6 GPa. Each 1% of volume changes a by 0.45% and c by 0.09%.", "The r²SCAN+U gap changes by −34 meV when squeezed and by +35 meV when stretched, so dE/d ln V is 1.74 eV and dE/dP is −27.3 meV per GPa.", "The least direct gap changes by −33 meV when squeezed and by +35 meV when stretched, so its dE/d ln V is 1.71 eV and its dE/dP is −26.9 meV per GPa.", "The integral of the spin density's size, which is 0.68 μB per atom, changes by −0.04% when squeezed and by +0.05% when stretched, so d ln m/d ln V is 0.02. The net moment doesn't change.", "A small strain leads to a lower energy, so the structure may be unstable, and these results are for it with its symmetry kept.", "The remaining notes are on the crystal's structure and ground state.", "Another structure of this formula, one from Alexandria in space group C2/c, lies 129 meV per atom below the crystal."]}, "run_times": {"this_property": ["r²SCAN+U relaxation in a fixed cell, 5 runs (12 atoms, 192 k-points, spin-polarised): from 17 s (1 step) to 36 s (5 steps) on 16 vCPUs (Intel Xeon), summing to 2.0 min.", "r²SCAN+U single point with band energies, 3 runs (12 atoms, 192 k-points, spin-polarised): from 17 s (bands at 41 k-points) to 22 s (bands at 46 k-points) on 16 vCPUs (Intel Xeon), summing to 60 s.", "Together these used 47 vCPU-minutes."]}}